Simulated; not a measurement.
{"formula": "Na3Sr2EuBiP2", "space_group": "Amm2", "property": "band gap", "method": {"name": "HSE06, without phonons or spin–orbit coupling", "program": "our DFT code", "known_error": "In our tests on three rock-salt chalcogenides of divalent europium, HSE06's gap was 1 to 1.5 eV narrower than the measured one, and we have no test on its other compounds."}, "notes": ["With divalent europium this gap depends on the code: VASP's is usually about 0.3 eV narrower than our DFT code's.", "Spin–orbit coupling, which is left out, may narrow or close this gap.", "In our tests on 266 insulators with bismuth, it took 0.45 eV off the gap in the median, and up to 1.7.", "HSE06 with spin–orbit coupling isn't set up here for magnets.", "The remaining notes are on the crystal's structure and ground state.", "r²SCAN can make the volume of a compound of divalent Eu 5% too small.", "r²SCAN puts europium's filled 4f states too high, so the real gap may be much wider than r²SCAN's.", "r²SCAN+rVV10 can choose the wrong magnetic order, or give one to a crystal that really has none."], "caution": "The crystal's structure or ground state is in some doubt; see the notes after the results.", "values": {"band_gap_eV": 1.03, "gap_type": "direct", "valence_top_at": "Γ", "conduction_bottom_at": "Γ", "least_direct_gap_eV": 1.03, "band_gap_with_spin_orbit_eV": null}, "structure": {"cell": {"a": 4.609, "b": 13.453, "c": 7.825}, "sites": [["Na", "2a", 0, 0, 0], ["Na", "4d", 0, 0.1288, 0.3869], ["Sr", "4e", 0.5, 0.2172, 0.0388], ["Eu", "2b", 0.5, 0, 0.6894], ["Bi", "2b", 0.5, 0, 0.2611], ["P", "4d", 0, 0.1645, 0.7561]], "relaxed_in": "r²SCAN+rVV10", "starting_structure": "a calculated one from the Open Quantum Materials Database"}, "ground_state": {"method": "r²SCAN+rVV10", "program": "our DFT code", "energy_above_hull_meV_per_atom": 58, "band_gap_eV": 0.14, "band_gap_with_spin_orbit_eV": 0.0, "magnetic_order": "ferromagnetic", "kind_of_order_is_decided_in_this_method": false}, "notes_on_the_results": {"notes": ["Both edges belong to the majority spin.", "The remaining notes are on the crystal's structure and ground state.", "The magnetic order is undecided, since the lowest states are too close to rank with confidence.", "The gap depends on the order: in r²SCAN+rVV10 and on the same k-points, another state, with opposed spins and no net moment, has a gap that is 0.11 eV wider."]}, "run_times": {"this_property": ["Our DFT code, HSE06 single point with band energies (9 atoms, 45 k-points, bands at 6 k-points, spin-polarised): 40 s on 16 vCPUs (Intel Xeon)."]}}